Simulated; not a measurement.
{"formula": "CoRh6Pt5", "space_group": "Immm", "property": "plasma frequency and Fermi velocity", "method": {"name": "r²SCAN", "program": "The DFT code and BoltzTraP2 26.3.1", "known_error": "In our tests on 28 metals, its plasma frequencies missed the measured ones by 13% in the median and were mostly too high, most of all in the magnets Fe and FeSn, at 1.7 and 2.6 times the measured."}, "notes": ["BoltzTraP2 interpolated the bands from 11197 irreducible k-points. The sums over the Fermi surface are at 300 K, without spin–orbit coupling. The plasma frequency is Drude's, unscreened. All electrons are taken to have one mean free path λ, which isn't calculated. Correlations that make electrons heavier are left out.", "These are the figures of the magnetic order that is given, and can change much with that order.", "The remaining notes are on the crystal's structure and ground state.", "r²SCAN puts the magnetic metals Cr, Fe and Co too low in energy beside many of their compounds, so one that has been made can seem unstable, most of all where that element is among its competing phases.", "r²SCAN can give a metal moments that are too large, or that the real one lacks, and can choose the wrong order."], "structure": {"cell": {"a": 3.851, "b": 7.692, "c": 11.542}, "sites": [["Co", "2a", 0, 0, 0], ["Rh", "4h", 0, 0.2603, 0.5], ["Rh", "8l", 0, 0.2449, 0.1651], ["Pt", "2d", 0.5, 0, 0.5], ["Pt", "4i", 0, 0, 0.3373], ["Pt", "4j", 0.5, 0, 0.1642]], "relaxed_in": "r²SCAN", "starting_structure": "a calculated one from the Alexandria database"}, "values": {"plasma_frequency_eV": 5.22, "rms_fermi_velocity_1e5_m_per_s": 3.53, "resistivity_times_mean_free_path_1e-16_ohm_m2": 7.11, "lowest_plasma_frequency_eV": 5.16, "highest_plasma_frequency_eV": 5.29, "resistivity_times_mean_free_path_along_best_axis_1e-16_ohm_m2": 6.85, "resistivity_times_mean_free_path_along_worst_axis_1e-16_ohm_m2": 7.42, "spin_polarisation_of_current_percent": -15}, "ground_state": {"method": "r²SCAN", "program": "dft", "energy_above_hull_meV_per_atom": 21, "magnetic_order": "ferromagnetic"}, "notes_on_the_results": {"notes": ["The plasma frequency is 5.29 eV along b, 5.21 along a and 5.16 along c, with a root mean square of 5.22.", "The resistivity times λ is 6.85 × 10⁻¹⁶ Ω m² along a, 7.09 along b and 7.42 along c, with a harmonic mean of 7.11.", "The mean plasma frequency is 3.40 eV for the majority spin and 3.97 eV for the minority spin, which add in squares. In these sums the two spins have 0.64 and 0.55 states per eV and atom, with root-mean-square velocities of 3.13 and 3.95 × 10⁵ m/s. With one relaxation time, the current's spin polarisation is 15%, in favour of the minority spin."]}, "run_times": {"this_property": ["r²SCAN single point with band energies, 56 runs (12 atoms, 640 k-points, spin-polarised): from 23 s (bands at 330 k-points) to 2.8 min (bands at 192 k-points) on 16 vCPUs, summing to 65 min.", "BoltzTraP2, band interpolation and Boltzmann transport, 4 runs (12 atoms): from 8 s (25 bands, 78 irreducible k-points) to 21 s (26 bands, 1,319 irreducible k-points) on 4 vCPUs (AMD EPYC), summing to 52 s.", "BoltzTraP2, band interpolation and Boltzmann transport, 2 runs (12 atoms, 26 bands): 75 s (3,789 irreducible k-points) and 9.8 min (11,197 irreducible k-points) on 32 vCPUs (AMD EPYC).", "Together these used 23 vCPU-hours."]}}